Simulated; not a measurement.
{"material": "amorphous SiO₂/largely crystalline HfO₂ with an oxide layer of Tb", "family": "dipole layers between amorphous silica and largely crystalline hafnia", "design": {"dopant": "Tb", "codopant": null, "share": 50}, "added_cations_1e14_per_cm2": {"Tb": 7.26}, "method": "Learned potentials made this structure. NEP89 quenched the two films, and PET-MAD relaxed them, and then, with every mass set to 25 u, melted the middle of the stack at 5000 K, held it at 3200 K for 4.5 ps, cooled it to 1400 K in 9 ps and then to 100 K, and relaxed it. r²SCAN in our DFT code at 500 eV (PAW, Γ point, dipole correction) then relaxed it for up to 12 steps, towards 0.12 eV/Å. Atoms tagged 0 stayed where the potentials put them, and those tagged 2 moved as one body. The undoped stacks' and crystalline oxides' values were calculated beforehand in our DFT code, with the same PAW files. A threshold shift is the vacuum step of a blank, which is the same stack with a layer of HfO₂, less this stack's. The learned potential is poor for open 4f shells, so it melted Y in place of Tb, and only the DFT relaxation tells the two apart. There Tb is trivalent, with its 4f electrons held in the core, so their levels are left out of the gap.", "check_against_measurements": "This method missed its check: for six elements, differences between mean shifts were 0.32 V off, where 0.25 was allowed and predicting no change gives 0.44. That supports a large change's direction, and not its size. The other quantities are unchecked. No measured shift was compared for Tb.", "limits": "There is no silicon channel, gate metal or fixed charge, and the layer was put at the interface by hand. The potentials have no explicit long-range electrostatics. PET-MAD's energies favour large dipoles more than r²SCAN's do, so it probably exaggerates differences between layers. The slab's free faces can set its gap. The melt's height is fixed by an assumed volume for each oxide, which the added thickness mostly repeats.", "note": "This is one small glass. Its step scatters from glass to glass by 0.6 to 1.2 V, depending on the layer, so only the mean of many is a prediction. A state's shares are as our DFT code divides it among the atoms, and another division would give other shares.", "caution": "Some of these results are doubtful; see the notes after them.", "zero_of_the_shifts": "The blank only adds HfO₂ to HfO₂, which should shift nothing, yet its vacuum step lies 0.26 ± 0.05 V from that of the stack with no layer, for an unknown cause. So the zero of these shifts is unsure by about that much, and those from the blank were mostly more negative than the measured ones.", "threshold_shift_of_all_cells_V": {"mean": -0.387, "standard_error": 0.08, "cells": 128, "mean_from_the_stack_with_no_layer": -0.123}, "r2SCAN": {"vacuum_step_hafnia_less_silica_eV": -1.462, "slab_gap_eV": 4.11, "highest_filled_state_shares": {"O": 0.92, "Si": 0.01, "Hf": 0.0, "Tb": 0.06}, "lowest_empty_state_shares": {"O": 0.55, "Si": 0.01, "Hf": 0.35, "Tb": 0.09}, "threshold_shift_V": 0.317, "largest_force_left_eV_per_angstrom": 0.119, "dopants": {"Tb": {"effective_coordination_number": 4.88, "oxygen_bond_angstrom": 2.268, "share_of_its_oxygens_on_Si": 0.53, "share_of_its_oxygens_on_Hf": 0.47}}, "Si_O_Si_bridges": 41, "oxygens_on_one_Si": 14, "O_O_bonds": 0}, "structure_from_the_learned_potentials": {"cell_angstrom": [10.5, 10.5, 29.0], "elements": "O O O O O O O O O Si O O Si Si O Si Si Si O O O O O O O Si O O O O O Si O O O O O O O O O O Si Si Si O Si O O O Si O O O Si Si O O Si Si Si O Si O Si Si O O Si O Si Si O Hf O O Hf Hf Hf O O Hf Hf O O O O Hf O O O O Hf Hf Hf Hf Hf O O O O Hf Hf O O O Hf O Hf O O O Hf Hf O O Hf O O Hf O Hf O O O Hf Hf O O O O O O Hf O O O O O O O O O O O O Tb Tb O Tb Tb Tb O O O O O O Tb Tb O O O Tb", "tags": "01101110110101000101001000100111001000011100110111111101000100000100111121112212122111121122111111222112222212221121222222121221111122122212111111111111111111111111", "positions_angstrom": [[2.528, 2.356, 7.597], [1.846, 7.873, 10.869], [9.263, 5.307, 9.654], [9.384, 2.866, 5.324], [2.402, 2.122, 14.512], [4.797, 2.943, 14.068], [0.306, 8.645, 12.915], [5.701, 1.542, 7.982], [1.564, 2.234, 9.882], [2.286, 8.591, 9.401], [9.777, 0.232, 5.594], [2.931, 3.085, 12.024], [1.121, 2.605, 8.371], [9.74, 2.684, 12.818], [4.651, 5.591, 5.055], [5.046, 5.304, 8.209], [5.757, 1.38, 6.37], [10.124, 9.948, 9.481], [10.267, 6.33, 7.41], [8.208, 2.113, 12.345], [6.161, 8.542, 7.712], [0.676, 4.146, 8.215], [1.906, 0.44, 18.052], [8.3, 8.687, 6.043], [2.06, 7.514, 8.195], [2.782, 2.344, 5.979], [2.666, 0.502, 11.597], [6.246, 7.569, 5.269], [6.214, 5.723, 7.177], [10.326, 6.38, 11.81], [1.258, 9.866, 9.277], [9.367, 5.107, 11.265], [2.756, 3.814, 5.291], [6.211, 10.37, 5.895], [6.99, 2.044, 10.102], [10.495, 1.789, 7.53], [9.468, 9.701, 8.049], [2.093, 6.323, 5.886], [4.251, 1.66, 5.757], [3.847, 9.002, 9.265], [10.134, 3.707, 11.577], [6.238, 8.507, 10.253], [6.706, 8.83, 6.215], [8.045, 3.649, 5.911], [4.096, 9.001, 15.029], [4.294, 1.961, 10.132], [3.29, 5.213, 5.873], [9.807, 8.655, 10.426], [2.584, 4.732, 14.019], [4.818, 6.628, 9.092], [2.841, 1.915, 10.878], [5.539, 4.024, 9.074], [9.423, 0.783, 10.127], [7.971, 5.137, 12.002], [1.117, 7.121, 6.924], [8.087, 1.224, 10.954], [1.428, 1.684, 5.33], [7.371, 4.934, 5.083], [9.78, 4.975, 8.176], [3.23, 3.246, 13.617], [6.162, 5.963, 5.572], [6.855, 2.518, 5.934], [9.676, 9.382, 6.478], [8.59, 4.231, 7.351], [10.389, 1.69, 5.898], [5.264, 8.187, 9.034], [3.717, 4.89, 7.403], [0.492, 8.458, 6.233], [6.567, 8.992, 11.748], [9.804, 3.514, 14.18], [5.603, 2.42, 9.327], [0.279, 7.914, 11.483], [3.478, 9.167, 23.945], [5.942, 7.277, 16.356], [8.396, 3.137, 19.238], [0.891, 3.176, 19.107], [1.729, 2.766, 23.515], [1.73, 8.015, 23.513], [7.764, 2.748, 17.088], [6.981, 6.726, 23.882], [3.423, 0.179, 20.234], [3.478, 5.351, 22.415], [5.229, 8.014, 23.514], [1.738, 8.162, 17.917], [7.328, 6.54, 15.104], [7.156, 1.544, 15.614], [7.019, 5.675, 20.313], [10.483, 0.101, 22.414], [10.438, 5.592, 20.384], [5.359, 9.574, 12.61], [10.477, 3.917, 23.939], [5.228, 9.481, 22.125], [1.651, 7.095, 19.769], [3.312, 9.548, 18.29], [5.316, 6.83, 19.774], [8.744, 1.254, 19.809], [2.625, 4.234, 18.648], [5.344, 6.205, 17.886], [10.48, 6.727, 23.881], [3.48, 1.477, 23.887], [1.73, 4.23, 22.123], [8.021, 10.157, 16.264], [0.014, 7.434, 17.208], [8.732, 9.485, 22.121], [1.731, 1.504, 21.933], [8.732, 6.756, 21.927], [8.729, 2.764, 23.508], [10.48, 9.168, 23.939], [9.843, 4.505, 18.793], [6.976, 3.915, 23.934], [5.226, 1.502, 21.927], [6.98, 1.475, 23.878], [8.467, 7.202, 19.93], [1.801, 1.379, 19.756], [5.229, 6.753, 21.93], [0.002, 0.466, 20.277], [5.228, 2.765, 23.508], [8.729, 4.234, 22.12], [8.735, 1.505, 21.925], [10.479, 5.35, 22.413], [1.732, 6.752, 21.93], [6.98, 0.099, 22.412], [8.959, 6.32, 18.141], [3.479, 3.918, 23.941], [7.834, 9.786, 14.362], [6.978, 5.35, 22.413], [3.479, 0.1, 22.419], [3.563, 8.056, 19.705], [6.781, 8.167, 19.697], [4.135, 8.591, 16.627], [3.387, 2.733, 19.646], [3.322, 5.563, 20.09], [1.732, 9.479, 22.121], [8.731, 8.017, 23.51], [4.88, 7.581, 14.561], [3.479, 6.725, 23.885], [10.48, 1.476, 23.885], [5.227, 4.232, 22.119], [4.641, 0.499, 17.812], [6.98, 9.166, 23.938], [7.459, 10.378, 11.584], [10.321, 8.041, 19.574], [0.049, 1.322, 12.882], [7.048, 0.45, 20.259], [2.673, 8.832, 14.297], [8.577, 1.007, 17.764], [9.014, 7.852, 14.173], [1.697, 0.184, 13.397], [0.178, 6.453, 15.497], [5.23, 1.575, 19.569], [6.376, 6.003, 13.077], [0.806, 4.279, 15.453], [4.632, 0.043, 14.945], [5.913, 2.912, 17.722], [9.469, 3.874, 16.893], [9.624, 8.923, 16.195], [4.519, 6.128, 12.165], [2.834, 3.657, 16.813], [6.314, 0.796, 13.581], [4.29, 2.005, 16.205], [7.448, 7.843, 12.485], [1.153, 5.682, 18.168], [6.867, 8.84, 17.01], [2.936, 6.79, 13.137]]}, "structure_after_r2SCAN": {"cell_angstrom": [10.5, 10.5, 29.0], "elements": "O O O O O O O O O Si O O Si Si O Si Si Si O O O O O O O Si O O O O O Si O O O O O O O O O O Si Si Si O Si O O O Si O O O Si Si O O Si Si Si O Si O Si Si O O Si O Si Si O Hf O O Hf Hf Hf O O Hf Hf O O O O Hf O O O O Hf Hf Hf Hf Hf O O O O Hf Hf O O O Hf O Hf O O O Hf Hf O O Hf O O Hf O Hf O O O Hf Hf O O O O O O Hf O O O O O O O O O O O O Tb Tb O Tb Tb Tb O O O O O O Tb Tb O O O Tb", "tags": "01101110110101000101001000100111001000011100110111111101000100000100111121112212122111121122111111222112222212221121222222121221111122122212111111111111111111111111", "positions_angstrom": [[2.528, 2.356, 7.597], [1.858, 7.91, 10.867], [9.24, 5.323, 9.642], [9.384, 2.866, 5.324], [2.434, 2.303, 14.498], [4.831, 3.126, 13.985], [0.306, 8.671, 12.917], [5.701, 1.542, 7.982], [1.566, 2.239, 9.881], [2.3, 8.604, 9.387], [9.777, 0.232, 5.594], [2.934, 3.152, 11.979], [1.121, 2.605, 8.371], [9.783, 2.71, 12.755], [4.651, 5.591, 5.055], [5.046, 5.304, 8.209], [5.757, 1.38, 6.37], [10.146, 9.964, 9.466], [10.267, 6.33, 7.41], [8.254, 2.128, 12.301], [6.161, 8.542, 7.712], [0.676, 4.146, 8.215], [1.877, 0.641, 18.037], [8.3, 8.687, 6.043], [2.06, 7.514, 8.195], [2.782, 2.344, 5.979], [2.692, 0.547, 11.619], [6.246, 7.569, 5.269], [6.214, 5.723, 7.177], [10.35, 6.406, 11.775], [1.279, 9.885, 9.252], [9.386, 5.14, 11.249], [2.756, 3.814, 5.291], [6.211, 10.37, 5.895], [6.987, 2.041, 10.102], [10.495, 1.789, 7.53], [9.468, 9.701, 8.049], [2.093, 6.323, 5.886], [4.251, 1.66, 5.757], [3.863, 9.003, 9.262], [10.174, 3.746, 11.533], [6.259, 8.491, 10.26], [6.706, 8.83, 6.215], [8.045, 3.649, 5.911], [4.084, 9.1, 15.006], [4.304, 1.969, 10.133], [3.29, 5.213, 5.873], [9.828, 8.68, 10.418], [2.602, 4.872, 13.93], [4.82, 6.627, 9.092], [2.85, 1.947, 10.868], [5.544, 4.023, 9.066], [9.441, 0.803, 10.096], [8.009, 5.146, 12.025], [1.117, 7.121, 6.924], [8.104, 1.219, 10.927], [1.428, 1.684, 5.33], [7.371, 4.934, 5.083], [9.78, 4.975, 8.176], [3.257, 3.392, 13.555], [6.162, 5.963, 5.572], [6.855, 2.518, 5.934], [9.676, 9.382, 6.478], [8.59, 4.231, 7.351], [10.389, 1.69, 5.898], [5.28, 8.181, 9.042], [3.717, 4.89, 7.403], [0.492, 8.458, 6.233], [6.582, 8.991, 11.752], [9.848, 3.517, 14.133], [5.607, 2.423, 9.322], [0.285, 7.949, 11.487], [3.413, 9.38, 23.941], [5.888, 7.352, 16.349], [8.432, 3.277, 19.195], [0.952, 3.367, 19.008], [1.664, 2.979, 23.51], [1.665, 8.228, 23.508], [7.79, 2.852, 17.051], [6.916, 6.939, 23.877], [3.382, 0.387, 20.213], [3.413, 5.564, 22.41], [5.164, 8.227, 23.509], [1.729, 8.357, 17.912], [7.29, 6.582, 15.149], [7.088, 1.644, 15.606], [6.951, 5.816, 20.306], [10.418, 0.314, 22.41], [10.292, 5.725, 20.368], [5.38, 9.609, 12.598], [10.412, 4.13, 23.934], [5.163, 9.694, 22.121], [1.685, 7.293, 19.757], [3.285, 9.749, 18.264], [5.305, 7.012, 19.776], [8.696, 1.403, 19.805], [2.69, 4.439, 18.593], [5.22, 6.331, 17.902], [10.415, 6.94, 23.877], [3.416, 1.69, 23.883], [1.665, 4.443, 22.119], [7.986, 10.246, 16.262], [0.03, 7.554, 17.202], [8.667, 9.698, 22.117], [1.666, 1.717, 21.929], [8.668, 6.969, 21.922], [8.664, 2.977, 23.503], [10.415, 9.382, 23.934], [9.878, 4.631, 18.725], [6.912, 4.128, 23.93], [5.161, 1.715, 21.923], [6.916, 1.688, 23.874], [8.479, 7.278, 19.893], [1.773, 1.589, 19.735], [5.164, 6.966, 21.925], [-0.03, 0.676, 20.269], [5.163, 2.978, 23.504], [8.664, 4.447, 22.115], [8.67, 1.718, 21.921], [10.414, 5.563, 22.408], [1.667, 6.965, 21.925], [6.915, 0.312, 22.408], [8.962, 6.422, 18.082], [3.414, 4.131, 23.936], [7.827, 9.882, 14.356], [6.913, 5.564, 22.408], [3.414, 0.313, 22.414], [3.562, 8.265, 19.692], [6.809, 8.287, 19.637], [4.111, 8.748, 16.614], [3.378, 2.952, 19.648], [3.274, 5.772, 20.112], [1.667, 9.692, 22.117], [8.666, 8.23, 23.505], [4.88, 7.686, 14.566], [3.414, 6.938, 23.88], [10.415, 1.689, 23.88], [5.162, 4.445, 22.114], [4.624, 0.68, 17.779], [6.915, 9.38, 23.934], [7.489, 10.375, 11.57], [10.301, 8.161, 19.524], [0.103, 1.356, 12.793], [6.997, 0.623, 20.271], [2.667, 8.882, 14.277], [8.521, 1.093, 17.769], [9.013, 7.916, 14.201], [1.774, 0.307, 13.468], [0.168, 6.546, 15.497], [5.211, 1.778, 19.548], [6.385, 5.972, 13.108], [0.841, 4.365, 15.394], [4.564, 0.164, 14.871], [5.957, 3.075, 17.702], [9.508, 3.949, 16.839], [9.581, 9.015, 16.212], [4.584, 6.293, 12.112], [2.924, 3.847, 16.767], [6.328, 0.862, 13.529], [4.385, 2.186, 16.146], [7.447, 7.854, 12.522], [1.186, 5.869, 18.194], [6.816, 8.931, 16.964], [2.93, 6.919, 13.025]]}, "notes_on_the_results": {"known_limit": "Where our DFT code holds a lanthanide's 4f shell in the core, it uses pslibrary's PAW files with an added f projector. That projector was set by agreement with VASP, so a repeat in VASP isn't wholly independent. "}, "run_times": ["melt and quench of 2 cells with the learned potential PET-MAD, 64 runs (164 atoms): 2,140 to 5,360 s each on 4 vCPUs (AMD EPYC, Intel Xeon).", "r²SCAN relaxation in our DFT code, 128 runs (164 atoms): 125 to 1,209 s each on 16 vCPUs (AMD EPYC, Intel Xeon).", "HSE06 single point in our DFT code, 4 runs (164 atoms): 485 to 1,834 s each on 16 vCPUs (AMD EPYC, Intel Xeon)."]}